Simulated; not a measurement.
{"what": "The passage of one Ga atom through monolayer 1H-WSe₂ with O in place of one Se of the upper face.", "series": ["Metals through monolayer 1H-WSe₂ with O in place of one Se of the upper face (the metal changes)", "Ga through openings in monolayer 1H-WSe₂ (the opening changes)", "Ga through sheets with O in place of one chalcogen of the upper face (the sheet changes)"], "method": "Plane-wave PAW DFT in our DFT code, with a smooth cutoff about 540 eV, Gaussian smearing of 0.01 eV, a dipole correction and a search for lower electronic states at each minimum and top. Structures, and every value that names no other method, are from r²SCAN+rVV10 on Γ alone, at its own lattice constant. The values of HSE06+rVV10, rev-vdW-DF2, RPBE are single points at those structures, and not their own minima or saddles. HSE06's rVV10 has our DFT code's own fitted damping. RPBE has no dispersion. Each value under energies includes the change that r²SCAN+rVV10 gave on a Γ-centred 3×3 k-mesh. The periodic cell is neutral, with one guest, and the sheet free-standing, with no substrate, metal film or field. Energies are static, with no zero-point or thermal terms, and with collinear spin and no spin–orbit coupling.", "search": "The learned potential PET-MAD-S 1.6 proposed the structures: it dropped the atom on up to ten spots of each face (or of one, where they're alike) and put it at 16 random places in the sheet, all within 2.5 Å of the defect's middle, and relaxed 14 ways through, of which 3 had their minima relaxed in DFT. The minima and tops given here were then relaxed in r²SCAN+rVV10, with every atom free and the cell fixed, the tops by a climbing elastic band. The atom was also dropped into the widest channel in r²SCAN+rVV10 itself. The path is the lowest over all those hops, which may be joined through copies by symmetry. Hops that looked far lower than the highest weren't climbed. No path was tried on which the atom stays behind in place of one of the sheet's, so a lower route may exist.", "lab_check": "The barriers are unchecked, as we found no measured one for a metal's passage through a known opening. Against related measurements, mostly on supported sheets or bulk crystals, r²SCAN+rVV10 missed two of our marks. Taking a top under the free atom's energy plus 0.3 eV as passable, it gave 4 of 5 reported outcomes (3 of them inferred with DFT's help), but not the only one that was blocked, Au at bilayer silica. For K on graphene it gave a binding 46% (0.46 eV) stronger, and a height just over 7% lower, than those on graphite, against marks of 25% and 7%. It met our marks on 6 bond lengths in graphene's holes (1.2% off on average; 4 are EXAFS fits of N-doped carbon powders) and on adatoms' sites and magnetism (5 of 6 right, but not Co's site).", "known_errors": "The search can miss a lower path or minimum. A second one, with other random starts and twice the effort, moved 5 of 58 random cases' barriers by over 0.1 eV: one down by 0.4 eV (53%), and four up by 8 to 14%. Another learned potential led DFT to a barrier over 0.1 eV lower in 2 of 27 (by 4 to 5%), and to such a deeper minimum in 1 of 28 (by 7% of its binding). Cells about twice as large moved 10 barriers by 0.05 eV on average (1.5% of their mean, but 45% of the smallest), and their binding energies by up to 7%, though the cases that depend most on the k-mesh weren't among them. In 4 cases VASP, on the same structures, differed by up to 0.02 eV in the barrier (at most 8%) and up to 0.13 eV in the binding energy (29% of that one).", "definitions": "A minimum counts if the guest has pulled none of the sheet's atoms from its place and lies within 3.3 Å of the defect's axis, or else only where no other was found. A landing is the lowest such one that an atom dropped from that side relaxed into, which can lie within the sheet, or at which the proposed paths stopped at over 2.2 Å from the middle on that side, if the way from there has the same top. A barrier is the path's top over that landing, so it leaves out the energy to get away again afterwards. The binding energy is the free atom's and the empty sheet's, less that of the deepest minimum that counts, which needn't lie on the path. A height is over the sheet's middle plane, as that lies about the atom. The solid metal is α-Ga.", "empty_sheet": {"cell": "W27Se53O1", "unstrained_lattice_constant_A": 3.299, "faces_are_alike": false, "widest_straight_channel_radius_to_the_nuclei_A": 1.84, "cell_moment_muB": {"r²SCAN+rVV10": 0.0, "HSE06+rVV10": 0.0, "rev-vdW-DF2": 0.0, "RPBE": 0.0}, "highest_filled_and_lowest_empty_level_from_the_upper_vacuum_eV": {"r²SCAN+rVV10": [-5.39, -3.72], "HSE06+rVV10": [-5.61, -3.57]}, "about": "This is the lowest form that was found from starts near the plain cut. One whose atoms have hopped to other sites could be lower.", "largest_move_as_the_opening_relaxed_A": 0.24}, "free_atom_moment_muB": {"r²SCAN+rVV10": 1.0, "HSE06+rVV10": 1.0, "rev-vdW-DF2": 1.0, "RPBE": 1.0}, "energies": {"barrier_from_above_eV": {"r²SCAN+rVV10": 3.85, "HSE06+rVV10": 3.8, "rev-vdW-DF2": 3.96, "RPBE": 3.95}, "barrier_from_below_eV": {"r²SCAN+rVV10": 3.33, "HSE06+rVV10": 3.28, "rev-vdW-DF2": 3.51, "RPBE": 3.66}, "binding_energy_eV": {"r²SCAN+rVV10": 1.36, "HSE06+rVV10": 1.41, "rev-vdW-DF2": 1.21, "RPBE": 0.48}, "top_over_the_free_atom_eV": {"r²SCAN+rVV10": 2.49, "HSE06+rVV10": 2.38, "rev-vdW-DF2": 2.75, "RPBE": 3.46}, "deepest_minimum_over_the_solid_metal_eV": {"r²SCAN+rVV10": 1.67}, "top_over_the_solid_metal_eV": {"r²SCAN+rVV10": 5.52}, "deepest_minimum_over_an_adatom_on_the_perfect_sheet_eV": {"r²SCAN+rVV10": -0.43, "HSE06+rVV10": -0.48, "rev-vdW-DF2": -0.25, "RPBE": -0.01}, "top_over_an_adatom_on_the_perfect_sheet_eV": {"r²SCAN+rVV10": 3.41, "HSE06+rVV10": 3.31, "rev-vdW-DF2": 3.71, "RPBE": 3.93}}, "agreement": {"barrier_from_above": "The 4 functionals span 0.16 eV (4% of r²SCAN+rVV10's value), and agree on the sign.", "binding_energy": "The 4 functionals span 0.93 eV (68% of r²SCAN+rVV10's value), and agree on the sign.", "top_over_the_free_atom": "The 4 functionals span 1.08 eV (43% of r²SCAN+rVV10's value), and agree on the sign."}, "rates": {"about": "log₁₀ of the passages a second of an atom at the upper landing, by Arrhenius's law with an assumed, and not calculated, attempt frequency of 10¹³ per second. It leaves out getting away on the far side, and the atom's leaving by easier ways.", "at_100_C": {"r²SCAN+rVV10": -39.0, "HSE06+rVV10": -38.3, "rev-vdW-DF2": -40.5, "RPBE": -40.3, "spread_in_decades": 2.2}, "at_400_C": {"r²SCAN+rVV10": -15.8, "HSE06+rVV10": -15.5, "rev-vdW-DF2": -16.6, "RPBE": -16.6, "spread_in_decades": 1.2}}, "landing_from_above": {"height_A": 3.01, "nearest_neighbours_A": {"O": [2.03]}, "guest_hirshfeld_moment_muB": 0.0, "guest_bader_charge_e": 0.73, "largest_move_of_a_sheet_atom_A": 0.05, "cell_moment_muB": {"r²SCAN+rVV10": 1.0, "HSE06+rVV10": 1.0, "rev-vdW-DF2": 1.0, "RPBE": 1.0}, "about_the_moments": "On the finer k-mesh r²SCAN+rVV10 gives the cell 0.56 μB, so these moments, and the splitting of any levels, come partly from the coarser one.", "highest_filled_and_lowest_empty_level_from_the_upper_vacuum_eV": {"r²SCAN+rVV10": [-3.66, -3.58], "HSE06+rVV10": [-3.71, -3.43]}}, "landing_from_below": {"height_A": -3.58, "nearest_neighbours_A": {"Se": [2.73, 2.73, 2.76]}, "guest_hirshfeld_moment_muB": 0.01, "guest_bader_charge_e": 0.59, "largest_move_of_a_sheet_atom_A": 0.08, "cell_moment_muB": {"r²SCAN+rVV10": 1.0, "HSE06+rVV10": 1.0, "rev-vdW-DF2": 1.0, "RPBE": 1.0}, "about_the_moments": "On the finer k-mesh r²SCAN+rVV10 gives the cell 0.56 μB, so these moments, and the splitting of any levels, come partly from the coarser one.", "highest_filled_and_lowest_empty_level_from_the_upper_vacuum_eV": {"r²SCAN+rVV10": [-3.86, -3.74], "HSE06+rVV10": [-3.95, -3.61]}}, "top_of_the_path": {"height_A": 1.28, "nearest_neighbours_A": {"Se": [2.24], "W": [2.38, 2.72]}, "guest_hirshfeld_moment_muB": 0.01, "guest_bader_charge_e": 0.67, "sheet_bonds_opened": ["Se–W from 2.55 to 4.36 Å"], "sheet_bonds_made": ["Se–W from 4.05 to 3.00 Å"], "largest_move_of_a_sheet_atom_A": 1.05, "cell_moment_muB": {"r²SCAN+rVV10": 1.0, "HSE06+rVV10": 1.0, "rev-vdW-DF2": 1.0, "RPBE": 1.0}, "highest_filled_and_lowest_empty_level_from_the_upper_vacuum_eV": {"r²SCAN+rVV10": [-4.96, -4.52], "HSE06+rVV10": [-5.19, -4.39]}, "energy_of_bending_the_sheet_alone_eV": 5.64}, "path": {"about": "From above to below, in r²SCAN+rVV10, without the finer mesh. Energies count from the landing from above, and the images' include the smearing's entropy.", "steps": [{"minimum_eV": 0.0, "height_A": 3.01, "nearest_neighbours_A": {"O": [2.03]}}, {"hop": "climbed", "top_eV": 3.91, "images_height_A": [3.01, 3.04, 2.9, 2.59, 1.87, 1.28, 0.63, 0.05, 0.0], "images_eV": [0.0, 0.01, 0.62, 1.52, 2.88, 3.91, 3.54, 3.22, 3.1], "images_cell_moment_muB": [1.0, 1.0, 1.0, 1.0, 1.0, 1.0, 1.0, 1.0, 1.0]}, {"minimum_eV": 3.1, "height_A": 0.0, "nearest_neighbours_A": {"Se": [2.36, 2.36], "W": [2.4, 2.6, 2.97]}}, {"hop": "climbed", "top_eV": 3.91, "images_height_A": [0.0, 0.03, -0.38, -0.8, -1.02, -1.11], "images_eV": [3.1, 3.24, 3.42, 3.91, 3.36, 3.11], "images_cell_moment_muB": [1.0, 1.0, 1.0, 1.0, 1.0, 1.0]}, {"minimum_eV": 3.11, "height_A": -1.11, "nearest_neighbours_A": {"Se": [2.25, 2.31], "W": [2.49, 2.75, 2.8]}}, {"hop": "climbed", "top_eV": 3.14, "images_height_A": [-1.11, -1.34, -1.77, -2.44, -3.12, -3.58], "images_eV": [3.11, 3.14, 3.0, 2.99, 1.34, 0.52], "images_cell_moment_muB": [1.0, 1.0, 1.0, 1.0, 1.0, 1.0]}, {"minimum_eV": 0.52, "height_A": -3.58, "nearest_neighbours_A": {"Se": [2.73, 2.73, 2.76]}}], "crosses_this_far_from_the_axis_A": 2.7, "higher_paths_tops_eV": [3.97, 4.38]}, "structures": {"about": "Cartesian positions in Å, from r²SCAN+rVV10, of the guest and of 24 of the sheet's atoms about its way.", "cell": [[14.846, 8.572, 0.0], [-14.846, 8.572, 0.0], [0.0, 0.0, 17.0]], "empty": ["W 3.28 -1.89 -0.03", "W 1.55 0.89 -0.09", "Se 3.20 0.01 1.63", "Se 3.30 0.01 -1.69", "W -1.55 0.89 -0.09", "O 0.00 0.00 0.94", "Se 0.00 0.00 -1.90", "Se -1.61 2.77 1.63", "Se -1.66 2.85 -1.69", "W 0.00 3.79 -0.03", "Se 1.61 2.77 1.63", "Se 1.66 2.85 -1.69", "W -1.63 -4.74 0.01", "W -3.28 -1.89 -0.03", "Se -1.59 -2.78 1.63", "Se -1.64 -2.86 -1.69", "W 1.63 -4.74 0.01", "W 0.00 -1.79 -0.09", "Se 1.59 -2.78 1.63", "Se 1.64 -2.86 -1.69", "Se -4.91 -2.84 1.67", "W -4.93 0.96 0.00", "Se -3.20 0.01 1.63", "Se -3.30 0.01 -1.69"], "landing_from_above": ["Ga 0.00 -0.58 2.91", "W 3.29 -1.88 -0.02", "W 1.59 0.92 -0.09", "Se 3.22 0.01 1.64", "Se 3.30 0.01 -1.69", "W -1.59 0.92 -0.09", "O 0.00 0.01 0.97", "Se 0.00 0.00 -1.85", "Se -1.61 2.78 1.63", "Se -1.66 2.85 -1.70", "W 0.00 3.79 -0.03", "Se 1.61 2.78 1.63", "Se 1.66 2.85 -1.70", "W -1.63 -4.76 0.01", "W -3.29 -1.88 -0.02", "Se -1.62 -2.79 1.64", "Se -1.64 -2.87 -1.68", "W 1.63 -4.76 0.01", "W 0.00 -1.82 -0.09", "Se 1.62 -2.79 1.64", "Se 1.64 -2.87 -1.68", "Se -4.92 -2.84 1.66", "W -4.93 0.96 0.01", "Se -3.22 0.01 1.64", "Se -3.30 0.01 -1.70"], "landing_from_below": ["Ga 0.00 -2.07 -3.69", "W 3.29 -1.86 -0.04", "W 1.57 0.90 -0.11", "Se 3.20 0.02 1.63", "Se 3.32 0.03 -1.71", "W -1.57 0.90 -0.11", "O 0.00 0.01 0.88", "Se 0.00 0.07 -1.95", "Se -1.61 2.76 1.62", "Se -1.67 2.87 -1.69", "W 0.00 3.79 -0.03", "Se 1.61 2.76 1.62", "Se 1.67 2.87 -1.69", "W -1.63 -4.79 0.00", "W -3.29 -1.86 -0.03", "Se -1.58 -2.78 1.58", "Se -1.67 -2.89 -1.69", "W 1.63 -4.79 0.00", "W 0.00 -1.77 -0.13", "Se 1.58 -2.78 1.58", "Se 1.67 -2.89 -1.69", "Se -4.90 -2.83 1.67", "W -4.93 0.96 0.01", "Se -3.20 0.02 1.63", "Se -3.32 0.03 -1.71"], "top_of_the_path": ["Ga -0.94 -1.64 1.41", "W 3.44 -2.09 -0.11", "W 1.53 1.23 -0.27", "Se 3.05 -0.04 1.43", "Se 3.25 -0.04 -1.77", "W -1.59 1.07 -0.08", "O 0.07 0.43 0.93", "Se -0.06 0.17 -1.97", "Se -1.59 2.92 1.61", "Se -1.71 2.91 -1.75", "W 0.00 3.88 -0.13", "Se 1.62 2.92 1.55", "Se 1.66 3.06 -1.92", "W -1.74 -4.85 0.27", "W -3.41 -1.93 0.31", "Se -2.14 -3.28 2.36", "Se -1.42 -2.76 -1.10", "W 1.72 -4.86 0.02", "W 0.84 -1.32 -0.14", "Se 1.78 -2.96 1.64", "Se 1.77 -3.02 -1.76", "Se -5.14 -2.91 1.83", "W -4.93 0.94 0.08", "Se -3.20 0.13 1.78", "Se -3.28 -0.09 -1.52"]}, "run_times": ["relaxation with r²SCAN+rVV10 in our DFT code (3 atoms): 8 s on 8 vCPUs (AMD EPYC).", "starting structures, relaxed by the learned potential PET-MAD-S 1.6 (81 atoms): 41 s on 4 vCPUs (AMD EPYC).", "r²SCAN+rVV10 relaxations in our DFT code, with searches for lower electronic states, 15 runs (81 to 82 atoms): 166 to 2,071 s each on 16 vCPUs (AMD EPYC, Intel Xeon).", "a search for resting places and paths, by the learned potential PET-MAD-S 1.6 (82 atoms): 832 s on 8 vCPUs (Intel Xeon).", "r²SCAN+rVV10 climbing elastic band in our DFT code, with a search for lower electronic states at its top, 7 runs (82 atoms): 2,036 to 5,699 s each on 16 vCPUs (AMD EPYC, Intel Xeon).", "single points in our DFT code, with searches for lower electronic states, by r²SCAN+rVV10, rev-vdW-DF2, RPBE, 5 runs (1 to 82 atoms): 339 to 2,552 s each on 16 vCPUs (AMD EPYC).", "HSE06+rVV10 single point in our DFT code, started from r²SCAN+rVV10's, with searches for lower electronic states, 3 runs (82 atoms): 52 to 107 s each on one H100.", "single points in our DFT code, with searches for lower electronic states, by r²SCAN+rVV10 (81 atoms): 966 s on 16 vCPUs (Intel Xeon).", "HSE06+rVV10 single point in our DFT code, started from r²SCAN+rVV10's, with searches for lower electronic states, 2 runs (1 to 81 atoms): 23 to 51 s each on one H200.", "r²SCAN+rVV10 relaxation of the solid metal in our DFT code (4 atoms): 34 s on 8 vCPUs (AMD EPYC)."]}